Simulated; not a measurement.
{"formula": "AgBiSeS", "space_group": "P6_3mc", "property": "electronic permittivity and Born charges", "method": {"name": "HSE06 perturbation theory, with the ions held, on the structure from r²SCAN+rVV10", "program": "dft", "known_error": "In our tests of HSE06 on 19 crystals without moments, the electronic permittivity was typically 2% from the measured one, and at worst 35% too low."}, "notes": ["The indices and the reflectance, at normal incidence, hold well below the gap and above the vibrations, and the polarisability is by Clausius and Mossotti's relation. A single permittivity is a mean over directions, and the single index and the reflectance follow from the mean electronic permittivity. The principal indices are listed lowest first, and the birefringence is their spread.", "Tensors have x along a and y in the plane of a and b, and a Born tensor is that of the atom at its site's listed position, with a row for each direction of the field.", "The structure's stability wasn't tested in HSE06.", "The values leave out spin–orbit coupling.", "The remaining notes are on the crystal's structure and ground state.", "r²SCAN+rVV10 puts Cu's and Ag's filled d levels too high, so such a compound's gap is typically 0.6 to 1.1 eV too narrow, and can close.", "With spin–orbit coupling a gap in r²SCAN+rVV10 is usually too narrow, so it needn't be nearer the real one than the gap without."], "caution": "Some of these results are doubtful; see the notes after them.", "values": {"electronic_permittivity": 11.6, "refractive_index": 3.41, "principal_refractive_indices": [2.904, 3.638, 3.638], "birefringence": 0.733, "reflectance_below_the_gap": 0.299, "electronic_polarisability_Å3_per_formula_unit": 19.2, "electronic_permittivity_tensor": [[13.2, 0, 0], [0, 13.2, 0], [0, 0, 8.44]], "born_charges_e": [{"site": "Ag", "mean": 1.52, "tensor": [[1.51, 0, 0], [0, 1.51, 0], [0, 0, 1.53]]}, {"site": "Bi", "mean": 5.28, "tensor": [[6.85, 0, 0], [0, 6.85, 0], [0, 0, 2.13]]}, {"site": "Se", "mean": -3.38, "tensor": [[-4.08, 0, 0], [0, -4.08, 0], [0, 0, -2.0]]}, {"site": "S", "mean": -3.41, "tensor": [[-4.28, 0, 0], [0, -4.28, 0], [0, 0, -1.66]]}]}, "structure": {"cell": {"a": 4.143, "c": 13.876}, "sites": [["Ag", "2a", 0, 0, 0], ["Bi", "2b", "1/3", "2/3", 0.2227], ["Se", "2b", "1/3", "2/3", 0.5909], ["S", "2a", 0, 0, 0.3233]], "relaxed_in": "r²SCAN+rVV10", "starting_structure": "a calculated one from the Alexandria database"}, "ground_state": {"method": "r²SCAN+rVV10", "program": "dft", "energy_above_hull_meV_per_atom": 24, "magnetic_order": "none"}, "notes_on_the_results": {"notes": ["Where the gap without exact exchange is narrow or closed, as it is here, HSE06's electronic permittivity can be far off. In our test on PbS, as HSE06 relaxed it, it was 24% too low."]}, "run_times": {"this_property": ["HSE06 single point (8 atoms, 54 k-points): 16 s on 16 vCPUs (AMD EPYC).", "HSE06 DFPT permittivity and Born charges with their ground state (8 atoms, 54 k-points, 960-point k-mesh for the field's response in a reduced basis, 4,320-point k-mesh for the sum of the electric susceptibility, 9-point k-mesh for the exact exchange in that response): 19 min on 32 vCPUs (Intel Xeon).", "Together these used 10 vCPU-hours."]}}